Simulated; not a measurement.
{"material": "amorphous SiO₂/largely crystalline HfO₂ with an oxide layer of 75% Ba and 25% Gd", "family": "dipole layers between amorphous silica and largely crystalline hafnia", "design": {"dopant": "Gd", "codopant": "Ba", "share": 75}, "added_cations_1e14_per_cm2": {"Ba": 5.44, "Gd": 1.81}, "method": "Learned potentials made this structure. NEP89 quenched the two films, and PET-MAD relaxed them, and then, with every mass set to 25 u, melted the middle of the stack at 5000 K, held it at 3200 K for 4.5 ps, cooled it to 1400 K in 9 ps and then to 100 K, and relaxed it. r²SCAN in VASP at 420 eV (PAW, Γ point, dipole correction) then relaxed it for up to 12 steps, towards 0.12 eV/Å. Atoms tagged 0 stayed where the potentials put them, and those tagged 2 moved as one body. A threshold shift is the vacuum step of a blank, which is the same stack with a layer of HfO₂, less this stack's. The learned potential is poor for open 4f shells, so it melted Y in place of Gd, and only the DFT relaxation tells the two apart. There Gd is trivalent, with its 4f electrons held in the core, so their levels are left out of the gap. Our DFT code has no PAW file of Eu, Gd or Yb with 4f in the core, so VASP calculated these cells. The undoped ones are our DFT code's.", "check_against_measurements": "This method missed its check: for six elements, differences between mean shifts were 0.32 V off, where 0.25 was allowed and predicting no change gives 0.44. That supports a large change's direction, and not its size. The other quantities are unchecked. No measured shift was compared for Ba. Measured with Gd alone, in other stacks: about −0.35 V from a cap of unknown dose, though +0.11 V without the gate's silicon overlayer (Caraveo-Frescas et al., Applied Physics Letters, 2012).", "limits": "There is no silicon channel, gate metal or fixed charge, and the layer was put at the interface by hand. The potentials have no explicit long-range electrostatics. PET-MAD's energies favour large dipoles more than r²SCAN's do, so it probably exaggerates differences between layers. The slab's free faces can set its gap. The melt's height is fixed by an assumed volume for each oxide, which the added thickness mostly repeats.", "note": "This is one small glass. Its step scatters from glass to glass by 0.6 to 1.2 V, depending on the layer, so only the mean of many is a prediction. A state's shares are of its weight inside VASP's PAW spheres, and another division would give other shares.", "zero_of_the_shifts": "The blank only adds HfO₂ to HfO₂, which should shift nothing, yet its vacuum step lies 0.26 ± 0.05 V from that of the stack with no layer, for an unknown cause. So the zero of these shifts is unsure by about that much, and those from the blank were mostly more negative than the measured ones.", "threshold_shift_of_all_cells_V": {"mean": -1.005, "standard_error": 0.079, "cells": 126, "mean_from_the_stack_with_no_layer": -0.74}, "r2SCAN": {"vacuum_step_hafnia_less_silica_eV": -0.577, "slab_gap_eV": 3.745, "highest_filled_state_shares": {"Si": 0.01, "O": 0.98, "Hf": 0.0, "Ba": 0.01, "Gd": 0.0}, "lowest_empty_state_shares": {"Si": 0.05, "O": 0.25, "Hf": 0.22, "Ba": 0.08, "Gd": 0.41}, "threshold_shift_V": -0.275, "largest_force_left_eV_per_angstrom": 0.623, "dopants": {"Ba": {"effective_coordination_number": 4.75, "oxygen_bond_angstrom": 2.665, "share_of_its_oxygens_on_Si": 0.5, "share_of_its_oxygens_on_Hf": 0.57}, "Gd": {"effective_coordination_number": 4.96, "oxygen_bond_angstrom": 2.266, "share_of_its_oxygens_on_Si": 0.33, "share_of_its_oxygens_on_Hf": 0.78}}, "Si_O_Si_bridges": 42, "oxygens_on_one_Si": 12, "O_O_bonds": 0}, "structure_from_the_learned_potentials": {"cell_angstrom": [10.5, 10.5, 30.0], "elements": "Si O Si O O O O O O Si O O O O Si Si O Si O Si O O O O Si O Si Si O O Si O O Si Si Si O O O Si O Si O O O Si Si Si Si O O O O O O O O O O O Si Si O O Si O O Si O O O O O O O Hf Hf O O Hf O O O Hf O O Hf O Hf O O Hf O Hf O O Hf Hf O O Hf O O Hf O O O O Hf Hf Hf O O O O O Hf O Hf O O O O O O O O Hf Hf O O O Hf Hf Hf O O O O O O Hf Hf O Ba Gd Ba O Gd Ba O O Ba O Ba O Ba O O O O", "tags": "00010100001101010001111001111001111101100101001000011001000111011110001111212111112121212121211111221211212122221112212222211211122122121222122211111111111111111", "positions_angstrom": [[9.522, 5.212, 6.622], [1.116, 10.161, 7.832], [8.882, 2.516, 6.615], [10.168, 8.43, 12.938], [2.77, 6.05, 5.789], [8.68, 5.035, 16.848], [8.828, 3.955, 5.838], [6.67, 3.954, 9.188], [2.35, 8.626, 5.907], [1.227, 9.735, 6.242], [1.661, 6.665, 13.037], [8.925, 3.795, 14.333], [7.623, 1.512, 6.348], [4.731, 8.372, 10.229], [9.323, 7.994, 6.561], [3.218, 4.398, 9.373], [2.025, 3.406, 5.527], [4.542, 7.228, 9.072], [2.175, 1.933, 7.577], [2.469, 10.188, 11.206], [7.804, 1.798, 12.986], [0.852, 1.933, 9.735], [2.448, 2.856, 12.36], [5.944, 7.46, 8.253], [6.15, 8.318, 6.873], [3.89, 10.13, 12.024], [8.136, 3.806, 15.855], [9.904, 8.086, 9.641], [2.774, 0.18, 9.685], [8.635, 5.38, 7.989], [1.447, 2.0, 6.12], [8.412, 0.773, 10.788], [0.919, 4.089, 17.603], [5.909, 5.484, 14.834], [9.242, 2.458, 13.383], [1.305, 2.672, 11.153], [1.71, 0.561, 5.399], [4.23, 3.182, 9.71], [6.759, 6.781, 15.439], [3.375, 7.465, 6.357], [9.518, 6.581, 5.779], [7.116, 1.067, 11.701], [7.717, 8.217, 6.454], [4.083, 5.796, 9.787], [3.365, 7.484, 7.983], [2.111, 4.739, 6.503], [0.837, 7.706, 12.111], [8.258, 4.146, 8.964], [6.875, 0.624, 7.514], [3.033, 4.495, 7.798], [9.944, 7.774, 8.067], [6.409, 10.108, 11.801], [10.433, 2.818, 12.273], [5.924, 9.937, 6.966], [8.842, 2.826, 8.213], [10.282, 9.685, 9.843], [4.935, 7.755, 5.902], [0.576, 4.932, 7.001], [10.242, 9.147, 5.873], [0.088, 7.088, 10.709], [8.691, 10.065, 9.794], [5.759, 2.698, 9.583], [5.98, 1.523, 8.506], [8.311, 8.446, 10.083], [5.117, 9.07, 11.677], [8.781, 4.486, 10.426], [6.19, 5.176, 13.302], [1.67, 0.915, 8.73], [10.326, 1.927, 6.243], [8.086, 10.448, 8.359], [1.929, 4.14, 10.333], [1.933, 8.682, 11.397], [8.501, 6.218, 20.871], [0.122, 10.353, 16.9], [1.508, 4.574, 24.596], [1.537, 1.59, 13.756], [8.513, 6.019, 23.066], [3.013, 5.994, 18.892], [1.457, 0.891, 20.986], [1.704, 9.772, 18.196], [2.523, 8.918, 19.819], [0.013, 9.165, 19.284], [6.756, 2.183, 22.59], [8.811, 10.228, 18.725], [1.502, 2.13, 24.534], [7.221, 3.732, 19.54], [3.257, 3.426, 24.172], [1.4, 6.445, 20.918], [6.758, 3.433, 24.177], [7.222, 6.542, 18.567], [5.011, 9.824, 24.593], [3.258, 1.778, 20.291], [10.255, 7.426, 22.575], [10.106, 7.623, 20.446], [8.579, 1.208, 20.939], [2.87, 8.888, 16.936], [8.191, 7.206, 16.723], [3.417, 7.321, 20.371], [6.761, 10.153, 22.779], [8.514, 9.831, 24.591], [6.608, 1.981, 20.333], [3.261, 4.897, 22.781], [7.966, 9.114, 17.247], [6.705, 7.441, 20.409], [10.258, 10.152, 22.769], [1.942, 3.323, 20.238], [3.256, 2.176, 22.585], [5.276, 7.903, 12.728], [5.011, 0.767, 23.071], [10.261, 8.68, 24.159], [1.509, 0.764, 23.058], [10.25, 2.18, 22.579], [10.042, 1.4, 18.782], [5.125, 6.166, 20.962], [9.833, 7.489, 15.712], [8.509, 2.138, 24.542], [5.011, 6.015, 23.069], [10.011, 4.057, 20.078], [3.262, 8.678, 24.163], [6.771, 7.431, 22.584], [3.265, 7.424, 22.58], [3.263, 10.149, 22.772], [5.005, 4.576, 24.601], [1.568, 2.884, 15.202], [2.743, 0.947, 18.493], [1.511, 7.383, 24.528], [4.992, 0.813, 20.988], [1.316, 4.966, 19.302], [10.44, 2.156, 20.541], [8.521, 7.387, 24.541], [6.76, 4.904, 22.787], [5.15, 8.351, 19.651], [8.509, 0.771, 23.064], [1.51, 6.01, 23.062], [8.59, 5.022, 19.088], [5.004, 2.133, 24.546], [7.079, 0.765, 18.856], [5.016, 7.384, 24.539], [8.51, 4.581, 24.598], [10.26, 4.898, 22.777], [4.814, 2.7, 19.402], [6.766, 8.681, 24.169], [10.256, 3.427, 24.168], [1.512, 9.824, 24.583], [5.077, 4.732, 18.061], [10.286, 9.499, 14.889], [3.52, 8.34, 14.53], [6.545, 4.163, 15.694], [0.194, 2.127, 16.805], [3.777, 5.112, 12.474], [8.543, 2.44, 16.536], [10.013, 1.289, 14.262], [1.154, 5.49, 15.533], [1.429, 0.758, 11.814], [8.052, 6.251, 11.984], [1.796, 10.28, 14.452], [5.095, 10.114, 17.924], [4.335, 5.662, 15.185], [8.259, 8.775, 20.192], [6.1, 2.133, 11.064], [10.205, 6.419, 18.826]]}, "structure_after_r2SCAN": {"cell_angstrom": [10.5, 10.5, 30.0], "elements": "Si O Si O O O O O O Si O O O O Si Si O Si O Si O O O O Si O Si Si O O Si O O Si Si Si O O O Si O Si O O O Si Si Si Si O O O O O O O O O O O Si Si O O Si O O Si O O O O O O O Hf Hf O O Hf O O O Hf O O Hf O Hf O O Hf O Hf O O Hf Hf O O Hf O O Hf O O O O Hf Hf Hf O O O O O Hf O Hf O O O O O O O O Hf Hf O O O Hf Hf Hf O O O O O O Hf Hf O Ba Gd Ba O Gd Ba O O Ba O Ba O Ba O O O O", "tags": "00010100001101010001111001111001111101100101001000011001000111011110001111212111112121212121211111221211212122221112212222211211122122121222122211111111111111111", "positions_angstrom": [[9.522, 5.212, 6.622], [1.116, 10.161, 7.832], [8.882, 2.516, 6.615], [10.364, 8.069, 12.85], [2.77, 6.05, 5.789], [8.741, 4.746, 16.872], [8.828, 3.955, 5.838], [6.67, 3.954, 9.188], [2.35, 8.626, 5.907], [1.227, 9.735, 6.242], [1.89, 6.37, 12.805], [9.074, 3.639, 14.359], [7.623, 1.512, 6.348], [4.766, 8.349, 10.239], [9.323, 7.994, 6.561], [3.227, 4.418, 9.374], [2.025, 3.406, 5.527], [4.542, 7.228, 9.072], [2.175, 1.933, 7.577], [2.437, 10.032, 11.161], [7.886, 1.747, 12.97], [0.855, 1.902, 9.762], [2.478, 2.582, 12.19], [5.944, 7.46, 8.253], [6.15, 8.318, 6.873], [3.865, 10.085, 11.995], [8.22, 3.565, 15.834], [9.93, 8.045, 9.638], [2.764, 0.161, 9.681], [8.635, 5.38, 7.989], [1.447, 2.0, 6.12], [8.433, 0.761, 10.751], [1.036, 3.658, 17.505], [6.002, 5.306, 14.888], [9.362, 2.352, 13.343], [1.259, 2.762, 11.1], [1.71, 0.561, 5.399], [4.231, 3.192, 9.72], [6.77, 6.577, 15.631], [3.375, 7.465, 6.357], [9.518, 6.581, 5.779], [7.155, 1.071, 11.684], [7.717, 8.217, 6.454], [4.092, 5.796, 9.791], [3.365, 7.484, 7.983], [2.111, 4.739, 6.503], [1.024, 7.429, 11.943], [8.258, 4.146, 8.964], [6.875, 0.624, 7.514], [3.033, 4.495, 7.798], [9.944, 7.774, 8.067], [6.399, 10.142, 11.756], [10.44, 2.823, 12.176], [5.924, 9.937, 6.966], [8.842, 2.826, 8.213], [10.309, 9.647, 9.83], [4.935, 7.755, 5.902], [0.576, 4.932, 7.001], [10.242, 9.147, 5.873], [0.157, 6.95, 10.561], [8.721, 10.038, 9.78], [5.762, 2.698, 9.583], [5.98, 1.523, 8.506], [8.342, 8.423, 10.11], [5.131, 9.074, 11.68], [8.826, 4.444, 10.416], [6.331, 5.164, 13.333], [1.67, 0.915, 8.73], [10.326, 1.927, 6.243], [8.086, 10.448, 8.359], [1.922, 4.166, 10.326], [2.07, 8.447, 11.212], [8.52, 5.681, 20.837], [0.615, 10.065, 16.625], [1.501, 3.956, 24.527], [1.702, 1.258, 13.656], [8.506, 5.401, 22.997], [3.033, 5.401, 18.908], [1.441, 0.261, 20.927], [1.628, 9.146, 18.098], [1.824, 7.968, 19.897], [-0.258, 8.534, 18.791], [6.75, 1.565, 22.521], [8.609, 9.79, 19.065], [1.495, 1.512, 24.464], [7.218, 3.231, 19.437], [3.25, 2.808, 24.104], [1.416, 5.677, 20.929], [6.751, 2.815, 24.108], [7.202, 6.111, 18.605], [5.004, 9.206, 24.524], [3.269, 1.143, 20.3], [10.248, 6.808, 22.506], [10.322, 7.172, 20.328], [8.555, 0.576, 20.838], [2.871, 8.087, 17.047], [8.281, 6.924, 16.86], [3.358, 6.746, 20.362], [6.754, 9.535, 22.71], [8.507, 9.213, 24.522], [6.492, 1.562, 20.312], [3.254, 4.279, 22.712], [7.789, 8.736, 17.457], [6.681, 6.944, 20.423], [10.251, 9.534, 22.7], [1.86, 2.626, 20.096], [3.249, 1.558, 22.516], [5.375, 7.948, 12.766], [5.004, 0.149, 23.002], [10.254, 8.062, 24.09], [1.502, 0.146, 22.989], [10.243, 1.562, 22.51], [10.054, 0.743, 18.724], [5.117, 5.613, 20.902], [9.82, 7.276, 15.718], [8.502, 1.52, 24.473], [5.004, 5.397, 23.0], [9.993, 3.436, 19.912], [3.256, 8.06, 24.094], [6.764, 6.813, 22.515], [3.258, 6.806, 22.511], [3.256, 9.531, 22.703], [4.998, 3.958, 24.532], [1.718, 2.557, 15.105], [2.961, 0.066, 18.624], [1.504, 6.765, 24.459], [4.996, 0.241, 20.947], [1.323, 4.364, 19.29], [10.467, 1.576, 20.458], [8.514, 6.769, 24.472], [6.753, 4.286, 22.718], [5.001, 7.863, 19.768], [8.502, 0.153, 22.995], [1.503, 5.392, 22.993], [8.582, 4.574, 19.118], [4.997, 1.515, 24.477], [6.874, 0.349, 18.84], [5.009, 6.766, 24.47], [8.504, 3.963, 24.528], [10.253, 4.28, 22.708], [4.717, 2.352, 19.616], [6.759, 8.063, 24.1], [10.25, 2.809, 24.1], [1.505, 9.206, 24.514], [5.113, 4.252, 18.06], [10.28, 9.252, 14.751], [3.527, 7.986, 14.468], [6.633, 3.922, 15.625], [0.221, 1.738, 16.734], [3.954, 4.713, 12.488], [8.573, 2.149, 16.442], [10.143, 1.13, 14.133], [1.2, 5.194, 15.599], [1.28, 0.387, 11.849], [8.135, 6.228, 11.981], [1.912, 9.947, 14.361], [5.173, 9.38, 17.747], [4.399, 5.383, 15.154], [8.287, 8.252, 20.39], [6.136, 2.165, 11.072], [10.273, 5.867, 18.821]]}, "run_times": ["melt and quench of 2 cells with the learned potential PET-MAD, 64 runs (161 atoms): 1,948 to 7,378 s each on 4 vCPUs (AMD EPYC, Intel Xeon).", "r²SCAN relaxation in VASP, 126 runs (161 atoms): 1,208 to 7,001 s each on 16 vCPUs (AMD EPYC, Intel Xeon).", "HSE06 single point in VASP, 4 runs (161 atoms): 1,937 to 2,268 s each on 16 vCPUs (AMD EPYC)."]}